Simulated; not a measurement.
{"formula": "Li3Zn2SbO6", "space_group": "C2/m", "property": "point defect", "of": {"defect": "Li on Zn's site"}, "method": {"name": "DD-RSH-CAM supercell at one k-point, with the atoms held where r²SCAN left them after a search in PBEsol, and corrected for its size", "program": "VASP 6.6.1, with our DFT code for the band gap and the permittivities, and pydefect 0.10.1 for the correction"}, "notes": ["Charges from +1 to −1 were calculated, in a supercell of 96 atoms whose images lie 10.4 Å apart. There, at one mean-value k-point, away from Γ, VASP relaxed nine defect structures with PBEsol, and then, with r²SCAN, the best at each charge that the defect held. A relaxation stops, often at its first step in the second functional, once it is predicted to gain under 4 meV more in the first or 8 meV in the second, and that gain is counted. One that runs out of steps may have up to 50 meV left. The size correction (after Kumagai and Oba) uses a static permittivity of 14 to 25 by axis.", "VASP then ran DD-RSH-CAM on three of the defect's structures and on the perfect cell, with the atoms held. Those are the states that were stable in r²SCAN or might become so, and the hybrid hasn't tested any other charge. The valence-band top is the perfect cell's highest level, moved by r²SCAN's step from its k-point to the true top, and the gap of 6.4 eV is DD-RSH-CAM's by our DFT code. These values leave out spin–orbit coupling, which hardly changes the ground state's gap. DD-RSH-CAM's share of exact exchange falls from 100% at short range to 28% at long range, which is the inverse of the crystal's electronic permittivity, and is half way between at 0.3 Å.", "This Li has no valence electron left to give once the defect's charge is −1, so at +1 the further holes are on the host's atoms. Only the nearest neighbours are listed, so longer bonds may be left out.", "In our tests on nine oxides of Zn, Cd or main-group metals, DD-RSH-CAM's gap was always wider than the measured one, by 0.7 eV on average. So this gap may be too wide, and levels may lie nearer one edge or both than is given.", "The remaining notes are on the crystal's structure and ground state.", "The gap in r²SCAN is typically 20 to 30% too narrow, by our tests."], "caution": "Some of these results are doubtful; see the notes after them.", "structure": {"cell": {"a": 5.246, "b": 9.035, "c": 5.181, "beta": 110.21}, "sites": [["Li", "2a", 0, 0, 0], ["Li", "4g", 0, 0.329, 0], ["Zn", "4h", 0, 0.1664, 0.5], ["Sb", "2d", 0, 0.5, 0.5], ["O", "4i", 0.263, 0, 0.7284], ["O", "8j", 0.235, 0.3425, 0.7356]], "relaxed_in": "r²SCAN", "starting_structure": "a calculated one from the Materials Project"}, "values": {"host_band_gap_eV": 6.36, "stable_charges": [1, -1], "further_charges_may_be_stable": true, "transition_levels": [{"charges": "+1/-1", "above_valence_band_eV": 1.54, "below_conduction_band_eV": 4.82}]}, "ground_state": {"method": "r²SCAN", "program": "our DFT code", "energy_above_hull_meV_per_atom": 13, "magnetic_order": "none"}, "notes_on_the_results": {"notes": ["As the Fermi level rises through the gap, the defect's charge goes from +1 to −1. (+1/−1) lies 1.54 eV above the valence-band top and 4.82 eV below the conduction-band bottom. It takes more than one electron at once (negative U), and there the charge 0 lies 0.32 eV higher.", "Counting from the valence-band top, the study from r²SCAN's energies, in HSE06's gap of 4.5 eV, has (0/−1) at 1.04 eV. That puts (0/−1) 3.51 eV below HSE06's conduction-band bottom. That study's energy at a charge of 0 isn't plain r²SCAN's, whose self-interaction tends to spread a carrier. The trapped hole's energy is taken from its orbital, as calculated in the same structure without that carrier.", "At a charge of −1, it has 6 O at 2.13 to 2.19 Å, where Zn had 6 O at 2.11 to 2.14 Å. At a charge of +1, it has 5 O at 1.89 to 2.27 Å, where Zn had 6 O at 2.11 to 2.14 Å (of which 1 O is now 2.36 Å away), and lies 0.3 Å off the site, and 2 O atoms have moved 0.7 Å towards the defect's site, and two O have formed a bond of 1.58 Å.", "At a charge of +1, DD-RSH-CAM leaves a force of 1.5 eV/Å, net of any in the perfect cell, on an atom, so that state might gain up to some tenths of an eV by relaxing. With self-interaction taken out, the study in r²SCAN traps a hole 1.04 eV from the valence-band top, at a charge of 0. Methods can differ by half an eV or more on such a carrier, even on one structure.", "No starting structure put a second hole into the first one's distortion, so a state with two may lie lower than any here, which would deepen its level or add one."], "on_the_method": {"known_error": "This sort of defect wasn't checked systematically, but donors' levels deeper than 0.1 eV were 0.4 eV from measured ones on average, and anion vacancies' 0.2 eV."}}, "run_times": {"this_property": ["Our DFT code, r²SCAN DFPT permittivity and Born charges with their ground state (12 atoms, 100 k-points, further k-points of its own for the field's response): 10 s on 16 vCPUs (AMD EPYC).", "Our DFT code, RPA@r²SCAN dielectric matrix at one q-point with its ground state (12 atoms, 5 k-points, 1,034 empty bands, 150 eV screening cutoff): 13 s on 16 vCPUs (AMD EPYC).", "Our DFT code, DD-RSH-CAM single point (12 atoms, 40 k-points): 19 s on 16 vCPUs (AMD EPYC).", "Our DFT code, DD-RSH-CAM's screened stand-in single point with band energies (12 atoms, 40 k-points, bands at 2 k-points): 39 s on 16 vCPUs (AMD EPYC).", "Our DFT code, r²SCAN single point (12 atoms, 100 k-points): 9 s on 4 vCPUs (AMD EPYC).", "Our DFT code, HSE06 single point with band energies (12 atoms, 40 k-points, bands at 2 k-points): 23 s on 16 vCPUs (AMD EPYC).", "Our DFT code, r²SCAN single point with band energies (12 atoms, 180 k-points, bands at 4 k-points): 12 s on 4 vCPUs (AMD EPYC).", "Our DFT code, r²SCAN DFPT Γ-point phonons, permittivity and Born charges with their ground state (12 atoms, 100 k-points, further k-points of its own for the field's response): 21 s on 16 vCPUs (AMD EPYC).", "pydefect, finite-size charge corrections, 17 runs: 2 to 4 s each on 4 vCPUs, summing to 42 s.", "Its runs, timed or not, include those on the perfect crystal, and the semilocal search for the defect's structures."]}}